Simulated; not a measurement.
{"formula": "Ti5Mo4Pd", "space_group": "P4/mmm", "property": "electric field gradients and quadrupole couplings", "method": {"name": "r²SCAN", "program": "our DFT code", "known_error": "In our tests on 74 crystals, 83 quadrupole couplings of various elements lay typically 10% from the measured ones, and within 25% four times in five, though small ones can be far off."}, "notes": ["The gradients are for atoms at rest. Vzz is the tensor's principal value of largest size. A coupling is the size of eQVzz/h, for the isotope's tabulated quadrupole moment Q (Stone, IAEA, INDC(NDS)-0833, 2021). A site's number counts its element's sites in the structure's order.", "The gradient at Pd is what is left of large parts that cancel. In our repeats of gradients over 0.3 × 10²¹ V/m² that passed our other checks, our DFT code's and VASP's sizes differed by over a quarter at 3 of 36 sites of Pd and 12 of 55 of Pt."], "caution": "Some of these results are doubtful; see the notes after them.", "structure": {"cell": {"a": 3.16, "c": 15.698}, "sites": [["Ti", "1a", 0, 0, 0], ["Ti", "2g", 0, 0, 0.202], ["Ti", "2g", 0, 0, 0.396], ["Mo", "2h", 0.5, 0.5, 0.0986], ["Mo", "2h", 0.5, 0.5, 0.3011], ["Pd", "1d", 0.5, 0.5, 0.5]], "relaxed_in": "r²SCAN", "starting_structure": "a calculated one from the Alexandria database"}, "values": {"sites": {"Ti1": {"Vzz_1e21_V_per_m2": 0.87, "asymmetry": 0.0, "Vzz_axis": "along c", "isotope": "49Ti", "quadrupole_coupling_size_MHz": 5.2, "highest_NQR_line_MHz": 1.11}, "Ti2": {"Vzz_1e21_V_per_m2": -0.17, "asymmetry": 0.0, "Vzz_axis": "along c (towards a neighbouring Ti)", "isotope": "49Ti", "quadrupole_coupling_size_MHz": 0.992, "highest_NQR_line_MHz": 0.213}, "Ti3": {"Vzz_1e21_V_per_m2": 1.04, "asymmetry": 0.0, "Vzz_axis": "along c", "isotope": "49Ti", "quadrupole_coupling_size_MHz": 6.2, "highest_NQR_line_MHz": 1.33}, "Mo1": {"Vzz_1e21_V_per_m2": -1.87, "asymmetry": 0.0, "isotope": "95Mo", "quadrupole_coupling_size_MHz": 0.993, "highest_NQR_line_MHz": 0.298}, "Mo2": {"Vzz_1e21_V_per_m2": 5.78, "asymmetry": 0.0, "isotope": "95Mo", "quadrupole_coupling_size_MHz": 3.08, "highest_NQR_line_MHz": 0.923}, "Pd": {"Vzz_1e21_V_per_m2": -8.51, "asymmetry": 0.0, "isotope": "105Pd", "quadrupole_coupling_size_MHz": 136, "highest_NQR_line_MHz": 40.7}}}, "ground_state": {"method": "r²SCAN", "program": "our DFT code", "energy_above_hull_meV_per_atom": 70, "magnetic_order": "none"}, "notes_on_the_results": {"notes": ["At Ti1, a coarser mesh of k-points changes the gradient by 8%.", "At Ti2, a coarser mesh of k-points changes the gradient by 21%.", "At Mo1, Mo2 and Pd, a coarser mesh of k-points may change the gradient by up to a quarter, or by 0.04 × 10²¹ V/m² where it is small."]}, "run_times": {"this_property": ["Our DFT code, r²SCAN single point with electric field gradients (10 atoms, 2,592 k-points): 14 s on 16 vCPUs (AMD EPYC).", "Our DFT code, r²SCAN single point with electric field gradients (10 atoms, 1,176 k-points): 18 s on 4 vCPUs (AMD EPYC).", "Together these used 4.9 vCPU-minutes."]}}